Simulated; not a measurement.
{"formula": "RbAlF4", "space_group": "P4/mmm", "property": "relaxed structure and formation energy", "method": {"name": "r²SCAN", "program": "dft", "known_error": "On oxides and halides in our tests, it missed measured formation enthalpies by 0.07 eV per atom and volumes by 1% on average. Its competing phases and elements may have used any of our builds. Put on one zero, their energies agreed within 0.13 meV per atom in nine of ten, but about one magnetic run in fifty ended in another state."}, "notes": ["A learned potential took the relaxation's first steps, and DFT finished it. No distortion of lower symmetry was looked for, except any that an order of spins or orbitals brings, so the crystal may be unstable against one.", "The hull is built from a list of measured and predicted phases of these elements, in the same method. Most of those were relaxed by a learned potential and then loosely by DFT, which in a few left the potential's cell as it was.", "A label such as F1 counts that element's sites, in the structure's order.", "The formation energy is relative to bcc Rb, fcc Al and F₂ molecules.", "The gap of a halide in r²SCAN is typically 25 to 35% too narrow, by our tests."], "structure": {"cell": {"a": 3.658, "c": 6.267}, "sites": [["Rb", "1a", 0, 0, 0], ["Al", "1d", 0.5, 0.5, 0.5], ["F", "2e", 0, 0.5, 0.5], ["F", "2h", 0.5, 0.5, 0.2186]], "relaxed_in": "r²SCAN", "before_relaxation": {"source": "a calculated one from the Materials Project", "space_group": "P4/mmm", "cell": {"a": 3.647, "c": 6.273}, "sites": [["Rb", "1a", 0, 0, 0], ["Al", "1d", 0.5, 0.5, 0.5], ["F", "2e", 0, 0.5, 0.5], ["F", "2h", 0.5, 0.5, 0.2184]]}}, "values": {"formation_energy_eV_per_atom": -3.649, "energy_above_hull_meV_per_atom": 0, "cohesive_energy_eV_per_atom": 4.96, "band_gap_eV": 8.06, "gap_is_direct": false, "least_direct_gap_eV": 8.48, "density_g_per_cm3": 3.73, "volume_Å3_per_atom": 13.98, "magnetic_order": "none", "dimensions_of_bonding": 3, "is_polar": false, "nearest_neighbours_Å": {"Al–F": 1.76, "Rb–F": 2.93}, "neighbours": {"Rb": "8 F at 2.93 Å [distorted RbF₈ cube; 8 more F at 3.63 Å]", "Al": "6 F (2 at 1.76 and 4 at 1.83 Å) [AlF₆ octahedron]", "F1": "2 Al at 1.83 Å (180° apart)", "F2": "1 Al at 1.76 Å and 4 Rb at 2.93 Å"}, "shortest_distances_of_other_pairs_Å": {"Rb–Rb": 3.66, "Al–Al": 3.66}, "lowest_mixture_of_other_formulas": [{"formula": "Rb2AlF5", "space_group": "P4/mmm", "share_of_atoms": 0.667, "formation_energy_eV_per_atom": -3.515, "structure_is_by_analogy": true}, {"formula": "AlF3", "space_group": "R-3c", "share_of_atoms": 0.333, "formation_energy_eV_per_atom": -3.87, "structure_is_from": "the Materials Project"}], "energy_above_that_mixture_meV_per_atom": -15}, "measured": ["Measured at an unlisted temperature, in space group P4/mbm: a = 5.123 Å and c = 6.282 Å (Bulou and Nouet, Journal of Physics C Solid State Physics, 1982; COD 1000455). The relaxed volume is 1.7% larger. The relaxed crystal is more symmetric than the measured one: its cell's shape differs by strains of up to 0.8%, and its atoms are displaced by up to 0.25 Å. The measured crystal has twice as many atoms in its primitive cell.", "Measured: volume 14.07 Å³/atom (diffraction)."], "notes_on_the_results": {"notes": ["Through its 6 F, Al shares corners with 4 Al (Al–F–Al 180°). That count leaves out Rb.", "Another structure of this formula, a measured one (COD 1000455) in space group P4/mbm, lies 4 meV per atom below the crystal, which counts as a tie, and its volume is about 2% smaller.", "The relaxed crystal is itself among the listed phases, one from the Materials Project, and the Materials Project or the COD lists a sample in its space group.", "No moments survive from a start with parallel spins.", "The band gap is indirect, from X to Γ. The least direct gap lies at Γ."]}, "run_times": {"relaxation_and_ground_state": ["The learned potential PET-MAD, first guess at the structure, which DFT may not use (6 atoms): 10 s on 4 vCPUs (Intel Xeon).", "r²SCAN single point, 2 runs (6 atoms): 5 s (100 k-points, spin-polarised) and 6 s (400 k-points) on 4 vCPUs (AMD EPYC).", "r²SCAN relaxation (6 atoms, 100 k-points, 5 steps): 6 s on 4 vCPUs (AMD EPYC).", "r²SCAN single point with band energies, 2 runs (6 atoms, 100 k-points): 5 s (bands at 16 k-points) and 6 s (bands at 88 k-points) on 4 vCPUs (AMD EPYC).", "Together these used 2.5 vCPU-minutes."]}}